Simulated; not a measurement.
{"formula": "Cu3HfS4", "space_group": "Amm2", "property": "plasma frequency and Fermi velocity", "method": {"name": "r²SCAN", "program": "The DFT code and BoltzTraP2 26.3.1", "known_error": "In our tests on 28 metals, its plasma frequencies missed the measured ones by 13% in the median and were mostly too high, most of all in the magnets Fe and FeSn, at 1.7 and 2.6 times the measured."}, "notes": ["BoltzTraP2 interpolated the bands from 246 irreducible k-points. The sums over the Fermi surface are at 300 K, without spin–orbit coupling. The plasma frequency is Drude's, unscreened. All electrons are taken to have one mean free path λ, which isn't calculated. Correlations that make electrons heavier are left out."], "structure": {"cell": {"a": 3.723, "b": 8.407, "c": 9.138}, "sites": [["Cu", "2a", 0, 0, 0], ["Cu", "4e", 0.5, 0.2095, 0.2969], ["Hf", "2a", 0, 0, 0.6523], ["S", "2b", 0.5, 0, 0.4617], ["S", "2b", 0.5, 0, 0.858], ["S", "4d", 0, 0.2042, 0.1605]], "relaxed_in": "r²SCAN", "starting_structure": "a calculated one from the Alexandria database"}, "values": {"plasma_frequency_eV": 2.54, "rms_fermi_velocity_1e5_m_per_s": 2.97, "resistivity_times_mean_free_path_1e-16_ohm_m2": 23.5, "lowest_plasma_frequency_eV": 2.33, "highest_plasma_frequency_eV": 2.91, "resistivity_times_mean_free_path_along_best_axis_1e-16_ohm_m2": 17.9, "resistivity_times_mean_free_path_along_worst_axis_1e-16_ohm_m2": 28.9}, "ground_state": {"method": "r²SCAN", "program": "dft", "energy_above_hull_meV_per_atom": 43, "magnetic_order": "none"}, "notes_on_the_results": {"notes": ["The plasma frequency is 2.91 eV along a, 2.33 along c and 2.33 along b, with a root mean square of 2.54. On their own k-mesh, these sums have 0.50 states per eV and atom at the Fermi level.", "The resistivity times λ is 17.9 × 10⁻¹⁶ Ω m² along a, 27.0 along c and 28.9 along b, with a harmonic mean of 23.5."]}, "run_times": {"this_property": ["r²SCAN single point with band energies (8 atoms, 300 k-points, bands at 100 k-points): 33 s on 4 vCPUs (AMD EPYC).", "r²SCAN single point with band energies, 2 runs (8 atoms, 300 k-points): 10 s (bands at 320 k-points) and 11 s (bands at 246 k-points) on 16 vCPUs (AMD EPYC).", "BoltzTraP2, band interpolation and Boltzmann transport, 2 runs (8 atoms, 5 bands): 4 s (100 irreducible k-points) and 4 s (246 irreducible k-points) on 4 vCPUs (AMD EPYC).", "Together these used 8.3 vCPU-minutes."]}}